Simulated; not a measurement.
{"formula": "Rb2Na3ReO6", "space_group": "C2/m", "property": "point defect", "of": {"defect": "Mg on Na's site", "site": ["Na", "4h", 0, 0.1659, 0.5]}, "method": {"name": "HSE06 supercell at one k-point, with the atoms held where r²SCAN left them after a search in PBEsol, and corrected for its size", "program": "VASP 6.6.1, with our DFT code for the band gap and the permittivities, and pydefect 0.10.1 for the correction"}, "notes": ["Charges from +1 to −1 were calculated, in a supercell of 48 atoms whose images lie 9.6 Å apart. There, at one mean-value k-point, away from Γ, VASP relaxed eleven defect structures with PBEsol, and then, with r²SCAN, the best at each charge that the defect held. A relaxation stops, often at its first step in the second functional, once it is predicted to gain under 4 meV more in the first or 8 meV in the second, and that gain is counted. One that runs out of steps may have up to 50 meV left. The size correction (after Kumagai and Oba) uses a static permittivity of 10.0 to 17.6 by axis. Of two sites it is on the one that is lowest at a charge of +1, by 0.72 eV in PBEsol. Its other charges were started only there, and on another site its levels may differ.", "Only the nearest neighbours are listed, so longer bonds may be left out.", "The remaining notes are on the crystal's structure and ground state.", "The gap in r²SCAN is typically 20 to 30% too narrow, by our tests."], "caution": "Some of these results are doubtful; see the notes after them.", "values": {"host_band_gap_eV": 3.54, "stable_charges": [1, 0], "further_charges_may_be_stable": true, "transition_levels": [{"charges": "+1/0", "above_valence_band_eV": null, "below_conduction_band_eV": null}]}, "structure": {"cell": {"a": 5.78, "b": 10.392, "c": 6.466, "beta": 115.15}, "sites": [["Rb", "4g", 0, 0.3251, 0], ["Na", "2a", 0, 0, 0], ["Na", "4h", 0, 0.1659, 0.5], ["Re", "2d", 0, 0.5, 0.5], ["O", "4i", 0.3033, 0, 0.6673], ["O", "8j", 0.2179, 0.371, 0.6952]], "relaxed_in": "r²SCAN", "starting_structure": "a calculated one from the Open Quantum Materials Database"}, "ground_state": {"method": "r²SCAN", "program": "our DFT code", "energy_above_hull_meV_per_atom": 43, "magnetic_order": "none"}, "notes_on_the_results": {"notes": ["VASP then ran HSE06 on two of the defect's structures and on the perfect cell, with the atoms held. Those are the states that were stable in r²SCAN or might become so, and the hybrid hasn't tested any other charge. The valence-band top is the perfect cell's highest level, moved by r²SCAN's step from its k-point to the true top, and the gap of 3.5 eV is HSE06's by our DFT code. These values leave out spin–orbit coupling, which narrows the ground state's gap by 0.05 eV.", "As the Fermi level rises through the gap, the defect's charge goes from +1 to 0. (+1/0) isn't settled: at a charge of 0, the study in r²SCAN, with self-interaction taken out, traps its electron, and the hybrid binds it less than that study does, and by under 0.6 eV if at all, on a structure from that study. It isn't known whether the defect can turn negative.", "Counting from the valence-band top, the study from r²SCAN's energies, in the same gap, has (+1/0) at 2.51 eV. That study's energy at a charge of 0 isn't plain r²SCAN's, whose self-interaction tends to spread a carrier. The trapped electron's energy is taken from its orbital, as calculated in the same structure without that carrier.", "At a charge of +1, it has 6 O at 2.16 to 2.26 Å, where Na had 6 O at 2.37 to 2.52 Å.", "With self-interaction taken out, the study in r²SCAN traps an electron 1.03 eV from the conduction-band bottom, at a charge of 0. Methods can differ by half an eV or more on such a carrier, even on one structure.", "At a charge of −1 the extra electrons spread widely from each of the search's usual starting structures that settled in PBEsol, whose conduction band lies too low. A DX centre isn't ruled out.", "These further numbers aren't settled. A state at a charge of 0 isn't counted, since a carrier is bound less than in r²SCAN with its self-interaction taken out. If it is counted, then by HSE06's own states, at +1 and 0, (+1/0) lies 0.59 eV below the conduction-band bottom.", "No starting structure put a second electron into the first one's distortion, so a state with two may lie lower than any here, which would deepen its level or add one.", "HSE06 often makes so wide a gap too narrow, by a few tenths of an eV or, in the widest, by over 2 eV, so levels may lie further from one edge or both than is given, and one just inside the true gap may be missed."], "on_the_method": {"known_error": "Twenty donors' levels were 0.13 eV from measured ones on average, but the eight deeper than 0.1 eV were 0.3 off and the worst 1.2."}}, "run_times": {"this_property": ["Our DFT code, r²SCAN single point (12 atoms, 4×4×4 k-mesh): 11 s on 4 vCPUs (Intel Xeon).", "Our DFT code, HSE06 single point (12 atoms, 4×4×4 k-mesh): 22 s on 16 vCPUs (AMD EPYC).", "Our DFT code, r²SCAN single point with band energies (12 atoms, 5×5×5 k-mesh, bands at 4 k-points): 13 s on 4 vCPUs (Intel Xeon).", "Our DFT code, r²SCAN DFPT Γ-point phonons, permittivity and Born charges with their ground state (12 atoms, 100 k-points, further k-points of its own for the field's response): 41 s on 16 vCPUs (Intel Xeon).", "pydefect, finite-size charge corrections, 15 runs: 2 to 3 s each on 4 vCPUs, summing to 33 s.", "Its runs, timed or not, include those on the perfect crystal, and the semilocal search for the defect's structures."]}}